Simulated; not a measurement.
{"formula": "Tl3Bi2CrSe6", "space_group": "C2/m", "property": "magnetic ordering temperature, exchange couplings and magnons", "method": {"name": "r²SCAN+rVV10 fit to collinear orders' energies, with a classical Monte Carlo", "program": "The DFT code and UppASD 6.0.2", "known_error": "On insulators in our tests, it came within a quarter of the measured ordering temperature for 8 of 17, and was mostly too high."}, "notes": ["These values belong to the calculated collinear order, which may well not be the real one, and another order would have others.", "The couplings are from the energies of collinear orders, with the relaxed crystal held. 10 runs were made, in cells of up to 24 atoms. The k-meshes have 30 to 32 points.", "The Curie–Weiss temperature is much rougher than an ordering temperature, and can have the wrong sign where couplings compete.", "With the same couplings, quantum spins S would have mean-field and Curie–Weiss temperatures (S + 1)/S times as large as these classical ones.", "For Cr, Mn, Fe and Ni, r²SCAN's couplings are about 1.2 to 2.2 times too strong (judging by Alaei et al., arXiv:2504.15764). Classical spins order too low, which partly hides that in the temperature.", "The values leave out spin–orbit coupling.", "The remaining notes are on the crystal's structure and ground state.", "Without spin–orbit coupling, the gap in r²SCAN+rVV10 of a compound of Pb, Bi or Po can be far wider than the real one, as it is in PbTe and Bi₂Te₃.", "With spin–orbit coupling a gap in r²SCAN+rVV10 is usually too narrow, so it needn't be nearer the real one than the gap without.", "r²SCAN+rVV10 can choose the wrong magnetic order, or give one to a crystal that really has none."], "caution": "Some of these results are doubtful; see the notes after them.", "values": {"curie_temperature_K": null}, "structure": {"cell": {"a": 7.112, "b": 12.224, "c": 7.895, "beta": 107.1}, "sites": [["Tl", "2a", 0, 0, 0], ["Tl", "4g", 0, 0.3225, 0], ["Bi", "4h", 0, 0.166, 0.5], ["Cr", "2d", 0, 0.5, 0.5], ["Se", "4i", 0.2728, 0, 0.711], ["Se", "8j", 0.2141, 0.3511, 0.7]], "relaxed_in": "r²SCAN+rVV10", "starting_structure": "a calculated one from the Alexandria database"}, "ground_state": {"method": "r²SCAN+rVV10", "program": "dft", "energy_above_hull_meV_per_atom": 27, "magnetic_order": "ferromagnetic", "kind_of_order_is_decided_in_this_method": false}, "notes_on_the_results": {"notes": ["The fit is too poor for any of the figures below to be given as a value. Such a misfit comes from couplings of more than two spins, from orbitals that are filled differently in different orders, or from longer couplings than could be fitted.", "They are fitted to E = −Σ J e·e over pairs of unit vectors, so a positive J favours parallel spins. There are 4 couplings, out to 8.9 Å, which take in those of longer bonds. Of the couplings, 3 are too small to tell from none, and taken as none. The fit misses the energies by 2.3 meV per spin, where those energies span 6.4 meV per spin. The spins are Cr 3.0 μB, by the orders' net moments.", "The chief couplings in meV, each with the first atom's number of such neighbours: Cr–Cr +0.84 (4 at 7.07 Å).", "All of one atom's couplings add up to: Cr +3.37 meV.", "In the model this order is stable against every small turn, so no spiral, canting or other order lies lower.", "In a classical Monte Carlo (UppASD) it orders at 5.4 K, against 13 K in mean field. In one direction its order has next to no stiffness, since its layers or chains are hardly coupled or since couplings cancel, and a lone layer or chain of such spins never quite orders. So the Monte Carlo's figure is only an estimate: the temperature at which the order spreads across the finite sample that was simulated, or across one of its layers. Whether and where the real crystal orders would depend on its anisotropy and on quantum fluctuations, which are left out. The Curie–Weiss temperature is +13 K for these classical spins.", "Magnons, by UppASD's linear spin-wave theory without anisotropy: their band is 4.5 meV wide, and some spins twist almost freely, at least in one direction, so no stiffness is given for the long waves.", "The remaining notes are on the crystal's structure and ground state.", "The magnetic order is undecided, since the lowest states are too close to rank with confidence.", "The gap depends on the order: in r²SCAN+rVV10 and on the same k-points, another state, with opposed spins and no net moment, has a gap that is 0.22 eV wider."]}, "run_times": {"this_property": ["r²SCAN+rVV10 single point, 10 runs (24 atoms, spin-polarised): from 9 s to 37 s (both of those: 32 k-points) on 16 vCPUs, summing to 3.5 min.", "UppASD, classical Heisenberg Monte Carlo temperature scan with the model's ground state and spin waves (1 spin and 2 couplings per cell, supercells of some thousands of spins): 20 s on 16 vCPUs (Intel Xeon).", "Together these used 61 vCPU-minutes."]}}